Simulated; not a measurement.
{"material": "amorphous Ta₇₂Zr₂₃Nb₅ oxide", "nominal_atomic_percent": {"Nb": 1.48, "O": 70.46, "Ta": 21.27, "Zr": 6.79}, "how_its_cells_were_made": "The learned potential PET-MAD-S 1.6 cooled 6 melts of about 99 atoms (starting temperature 4000 to 4500 K) at 88 to 99 K/ps, with its pressure corrected to DFT's, to 45% of their starting temperature, and then to 300 K in a few ps. VASP, in r²SCAN+rVV10 without spin, then relaxed each glass's atoms and volume at 0 K. Springs kept the hot anions from pairing. So fast a quench leaves more disorder than a real glass has, and the composition may really crystallise or unmix.", "cell": "Number 4 of 5. One cell's values scatter about the glass's.", "atoms_in_the_cell": {"Nb": 1, "O": 69, "Ta": 21, "Zr": 7}, "structure": {"method": "A learned potential's quench, last relaxed in r²SCAN+rVV10 by our DFT code.", "cubic_cell_side_angstrom": 10.939, "positions_angstrom": {"Nb": [[2.85, 5.68, 8.3]], "O": [[5.01, 9.36, 8.7], [7.57, 0.24, 2.86], [7.52, 10.73, 5.66], [6.27, 4.27, 3.73], [6.6, 6.89, 8.89], [9.46, 5.79, 8.12], [3.66, 9.01, 2.45], [1.94, 9.3, 7.77], [8.36, 4.79, 6.15], [1.42, 10.12, 3.13], [9.74, 1.0, 4.66], [1.41, 0.95, 0.88], [0.43, 8.12, 4.58], [5.8, 0.91, 7.86], [3.24, 5.34, 6.3], [10.8, 8.53, 1.74], [4.07, 7.2, 7.49], [1.33, 4.15, 7.79], [3.71, 3.29, 4.13], [10.28, 0.52, 2.47], [1.6, 0.76, 8.7], [7.59, 8.95, 7.83], [7.74, 2.37, 4.64], [0.22, 2.99, 9.92], [8.97, 6.62, 2.58], [4.55, 3.0, 1.53], [10.1, 2.71, 6.71], [8.83, 7.46, 5.81], [9.93, 10.76, 10.71], [8.74, 0.54, 8.0], [10.31, 8.7, 8.85], [3.5, 0.75, 2.55], [5.97, 8.57, 5.5], [2.95, 2.46, 10.64], [7.43, 2.62, 7.08], [2.45, 0.76, 4.87], [4.99, 5.54, 1.26], [5.08, 3.32, 6.21], [3.09, 8.48, 4.72], [8.8, 8.99, 3.75], [4.58, 5.62, 9.39], [8.45, 8.27, 10.94], [3.54, 3.67, 8.5], [2.91, 7.35, 9.64], [1.19, 6.6, 8.0], [8.99, 5.38, 0.09], [4.26, 6.23, 3.63], [0.15, 4.25, 1.31], [5.37, 10.71, 4.03], [6.14, 5.8, 6.07], [2.29, 4.89, 10.26], [1.41, 9.36, 10.67], [6.22, 8.24, 2.89], [9.83, 3.37, 3.49], [5.25, 8.07, 0.25], [8.53, 2.97, 9.51], [8.73, 2.54, 1.28], [0.52, 10.88, 5.98], [10.5, 5.51, 4.86], [1.39, 3.83, 5.1], [5.95, 2.86, 9.95], [7.28, 0.21, 10.11], [0.32, 6.75, 10.85], [0.77, 6.16, 2.8], [1.22, 2.24, 3.14], [2.46, 4.24, 2.15], [2.54, 2.02, 7.01], [3.91, 10.4, 6.24], [2.75, 6.96, 1.49]], "Ta": [[7.07, 1.68, 9.02], [3.18, 3.48, 5.95], [1.55, 5.6, 0.86], [4.94, 7.64, 9.35], [4.78, 7.51, 1.94], [8.75, 1.45, 6.35], [2.16, 0.06, 6.92], [2.66, 2.11, 1.71], [0.29, 10.34, 0.92], [8.75, 1.69, 3.0], [3.62, 10.32, 4.07], [9.75, 7.32, 4.25], [7.11, 9.7, 4.05], [1.85, 2.61, 8.99], [9.53, 7.1, 0.85], [6.79, 3.9, 5.59], [0.62, 0.61, 4.09], [1.16, 8.26, 9.09], [4.63, 4.41, 2.86], [0.48, 4.27, 3.47], [9.58, 3.59, 10.88]], "Zr": [[7.83, 6.61, 7.33], [4.47, 3.96, 10.48], [10.47, 4.71, 6.8], [5.94, 10.04, 7.07], [1.75, 8.04, 3.06], [4.57, 7.08, 5.58], [8.61, 9.72, 9.36]]}}, "density": {"method": "The volume that VASP's r²SCAN+rVV10 gave after the learned potential's quench.", "known_error": "It was 4% from the measured density (root mean square) in 45 oxide glasses and dense films.", "g_per_cm3": 7.15}, "thermal_conductivity": {"method": "Calculated by the harmonic theory of Allen and Feldman, in r²SCAN+rVV10 without spin, by our plane-wave PAW DFT code. That relaxed the cell's atoms again at its volume, to 0.003 eV/Å, and found its force constants by perturbation theory, at 500 eV and Γ. They were interpolated to 4×4×4 wavevectors, with the long-ranged forces of the Born charges. A mode's diffusivity sums its couplings to the others by the heat flux, and we gave that sum's delta function a Gaussian's standard deviation of 1.2 meV, which is four spacings of the lower half of the modes. The modes have Bose–Einstein statistics, and the structure is frozen at every temperature. Anharmonicity, the long free paths of sound waves, any electrons' heat and a film's interfaces are left out.", "known_error": "It usually reads low, and it failed its check on films. For about 55 bulk oxide glasses at room temperature, it gave a median 0.8 of the measured value, and 0.65 to 1.1 for eight in ten. About a quarter of those were measured as diffusivities, which we multiplied by our own heat capacities. For 19 oxide and nitride films the median was 0.8 too, but that range was 0.5 to 1.6, and it predicted the changes between one laboratory's films no better than assuming none. In–Zn and In–Ga–Zn oxides read 0.45 to 0.75, and no oxide of Hf or Zr could be checked. Other temperatures are nearly unchecked, and the cold values can be much lower still, as Si₃N₄'s was at 100 K.", "at_300_k_w_per_m_k": 0.719, "along_x_y_and_z_at_300_k_w_per_m_k": [0.675, 0.761, 0.72], "by_temperature_w_per_m_k": {"100 K": 0.349, "150 K": 0.483, "200 K": 0.585, "250 K": 0.661, "300 K": 0.719, "400 K": 0.794, "500 K": 0.838, "600 K": 0.865}}, "dielectric_response": {"method": "Perturbation theory in r²SCAN+rVV10 by our DFT code, on a shifted 2×2×2 mesh, with the ions' part from the harmonic modes at Γ. One soft mode can dominate that part in a cell.", "known_error": "These weren't themselves checked against measurements. In 356 oxide cells both constants were a median 2% above those of a method in VASP, whose static constant erred by about 25% against measured oxides. That one was 1.6 to 1.8 times too high for five of nine films with much La or Zr, and only 0.4 to 0.6 of the four highest measured constants, those of Nb₂O₅, SrTa₂O₆, LaLuO₃ and a bismuth borate.", "electronic_dielectric_constant": 4.48, "static_dielectric_constant": 20.8, "mean_born_charges_e": {"Nb": 5.34, "O": -2.52, "Ta": 6.18, "Zr": 5.51}}, "notes_on_the_results": {"remarks": ["One melt gave no relaxation. The relaxation stalled."]}, "run_times": ["r²SCAN+rVV10 relaxation, perturbation theory with a field and Allen–Feldman sums in our DFT code (98 atoms): 581 s on 16 vCPUs (AMD EPYC)."]}